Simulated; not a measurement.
{"formula": "Y5SiSe4", "space_group": "I4/m", "property": "orbital make-up of the electronic states", "method": {"name": "r²SCAN, with Löwdin's projections of the states", "program": "our DFT code", "known_error": "In our tests on 61 crystals, our DFT code and VASP agreed within 0.05 eV on a centre and 1 point on a share nine times in ten, but another choice of orbitals often changes a share by 10 to 60% of itself, and typically moves a centre by 0.1 eV, or by 0.3 for an early metal's d and 0.7 for a metal's p."}, "notes": ["Our DFT code projects the states on free atoms' orbitals, made orthogonal by Löwdin's method, and our own script averages over energy, so counts and shares are approximate.", "A shell's centre is the mean energy of the middle 80% of its filled states, over all its element's atoms, and its marks are the means around their 10% and 90% points. Its count includes its share of the bonds, so a formally empty shell has one too.", "Energies are from the Fermi level, and states are counted down to −17 eV. A shell may have gaps between its marks, so its centre is a mean and needn't be a level. Weight in a distant band can pull a mark far out, and the centre too.", "Densities of states are of both spins, and are converged to about 5%, except beside narrow peaks and in dips. Those at the Fermi level are averaged over about 0.1 eV, so beside a steep edge they take in its tail.", "The rest of the states lies in shells that aren't named, such as most elements' outer s, or in no orbital, as between the atoms. Most metals' empty p shells aren't projected on, so their neighbours' counts and shares take in part of that weight.", "The d shell of Y is wide enough to take in part of the neighbours' states, so its weight in the filled states and at the Fermi level can be too high.", "These states are calculated without spin–orbit coupling, which would split Se 4p."], "values": {"filled_shells": {"Y 4d": {"electrons_per_atom": 2.1, "centre_eV": null, "lower_mark_eV": null, "upper_mark_eV": -0.4}, "Si 3p": {"electrons_per_atom": 3.2, "centre_eV": -2.27, "lower_mark_eV": -3.6, "upper_mark_eV": -1.8}, "Se 4p": {"electrons_per_atom": 4.6, "centre_eV": -5.03, "lower_mark_eV": -6.1, "upper_mark_eV": -4.1}}, "states_at_the_fermi_level_per_eV_per_atom": 0.39, "mean_states_per_eV_per_atom_in_ranges_from_the_fermi_level": {"−1.5 to 0 eV": 0.2, "−0.3 to 0 eV": 0.34, "0 to 0.3 eV": 0.45, "0 to 1.5 eV": 0.58}, "shares_at_the_fermi_level_percent": {"Y 4d": 84, "Se 4p": 7, "Si 3p": 3, "the rest": 6}, "states_at_the_fermi_level_per_eV_per_atom_of_its_element": {"Y 4d": 0.66, "Si 3p": 0.11, "Se 4p": 0.069}}, "structure": {"cell": {"a": 9.165, "c": 5.775}, "sites": [["Y", "2a", 0, 0, 0], ["Y", "8h", 0.2119, 0.4035, 0], ["Si", "2b", 0, 0, 0.5], ["Se", "8h", 0.097, 0.697, 0]], "relaxed_in": "r²SCAN", "starting_structure": "a calculated one from the Alexandria database"}, "ground_state": {"method": "r²SCAN", "program": "our DFT code", "energy_above_hull_meV_per_atom": 0, "magnetic_order": "none"}, "notes_on_the_results": {"notes": ["Part of Y 4d lies far down, among the s bands, which pull its lower mark down to −9.8 eV, and can pull its centre too, which comes out at −3.62 eV, so neither is given as a value.", "Within 1.5 eV of the Fermi level the density of states, per eV and atom and averaged over about 0.1 eV, is highest (0.83) at the upper end of that range. Within 1.5 eV of the Fermi level it is lowest (0.042) at the lower end of that range."]}, "run_times": {"this_property": ["Our DFT code, r²SCAN single point with density of states (10 atoms, 7×7×7 k-mesh, 14×14×14 k-mesh for the density of states): 32 s on 16 vCPUs (AMD EPYC)."]}}